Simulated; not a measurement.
{"formula": "InAlP2", "space_group": "I-42d", "property": "the gap and the moments in a hybrid functional", "method": {"name": "a hybrid functional, starting from the crystal as relaxed in r²SCAN", "program": "dft", "settings": {"hybrid": "PBE0"}, "run_in": "PBE0", "as_run": ["The DFT code calculated the crystal as relaxed in r²SCAN, with no atom moved, in PBE0, which has 25% exact exchange at every range, with the rest of exchange and correlation from PBE."], "in_general": "Bands and any moments are made self-consistent in the hybrid from the ground state's magnetic order, with atoms held and without spin–orbit coupling. The less a crystal screens, the more exact exchange it needs. In our tests against 125 nonmagnetic solids' measured gaps, HSE06 was mostly nearer where PBE0 gave under 5 eV, which averaged 0.5 too wide. PBE0 was nearer above. Beyond 6.5 eV both fell short. The DFT code gives the levels and the moments, and our own scripts find the band edges among them.", "caveats": ["The real crystal is zinc blende with In and Al at random. This is an ordered model of it, of the chalcopyrite type."]}, "notes": ["The DFT code calculated the crystal as relaxed in r²SCAN, with no atom moved, in PBE0, which has 25% exact exchange at every range, with the rest of exchange and correlation from PBE."], "structure": {"cell": {"a": 5.691, "c": 11.327}, "sites": [["In", "4a", 0, 0, 0], ["Al", "4b", 0, 0, 0.5], ["P", "8d", 0.2773, 0.25, 0.125]], "relaxed_in": "r²SCAN", "starting_structure": "a calculated one from the Alexandria database"}, "values": {"band_gap_by_PBE0_in_eV": 3.01}, "notes_on_the_results": {"notes": ["Band gap (PBE0): 3.01 eV, direct, at Γ. r²SCAN's own gap is 2.00 eV, and direct."]}, "run_times": {"this_calculation": ["PBE0 single point with band energies (8 atoms, 75 k-points, bands at 3 k-points): 46 s on 16 vCPUs (Intel Xeon)."]}}